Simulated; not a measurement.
{"formula": "BP", "space_group": "F-43m", "property": "point defect", "of": {"defect": "P vacancy"}, "method": {"name": "HSE06 supercell at one k-point, with the atoms relaxed from where r²SCAN left them after a search in PBEsol, and corrected for its size, with r²SCAN's changes of energy in a larger supercell of 128 atoms", "program": "VASP 6.6.1, with our DFT code for the band gap and the permittivities, our DFT code for the step to the valence-band top, and pydefect 0.10.1 for the correction", "known_error": "Seven anion vacancies' levels were 0.5 eV from measured ones on average; those tests had no larger supercell and no relaxation in the hybrid. Any check of this hybrid's levels against measurement, here or in the notes, used r²SCAN's step from the supercell's highest filled level to the valence-band top. None was repeated with the hybrid's own step, which is used here. That step is calculated in our DFT code, and is taken to be the same in VASP."}, "notes": ["The remaining notes are on the crystal's structure and ground state.", "The gap in r²SCAN is typically 20 to 30% too narrow, by our tests."], "caution": "Some of these results are doubtful; see the notes after them.", "structure": {"cell": {"a": 4.537}, "sites": [["B", "4a", 0, 0, 0], ["P", "4c", 0.25, 0.25, 0.25]], "relaxed_in": "r²SCAN", "starting_structure": "a measured one from the Crystallography Open Database"}, "values": {"host_band_gap_eV": 1.96, "stable_charges": null, "transition_levels": [{"charges": "+1/-1", "above_valence_band_eV": null, "below_conduction_band_eV": null}, {"charges": "-1/-2", "above_valence_band_eV": 1.32, "below_conduction_band_eV": 0.64}]}, "ground_state": {"method": "r²SCAN", "program": "our DFT code", "energy_above_hull_meV_per_atom": 0, "magnetic_order": "none"}, "notes_on_the_results": {"notes": ["Charges from +3 to −3 were calculated, in a supercell of 54 atoms whose images lie 9.6 Å apart. There, at one mean-value k-point, away from Γ, VASP relaxed 21 defect structures with PBEsol, and then, with r²SCAN, the best at each charge that the defect held. A relaxation stops, often at its first step in the second functional, once it is predicted to gain under 4 meV more in the first or 8 meV in the second, and that gain is counted. One that runs out of steps may have up to 50 meV left. The size correction (after Kumagai and Oba) uses a static permittivity of 8.8.", "VASP then relaxed the perfect cell and five of the defect's structures in HSE06, on the same lattice. The perfect cell's atoms hardly moved. The valence-band top is the perfect cell's highest level, moved by HSE06's own step from its k-point to the true top, and the gap of 2.0 eV is HSE06's by our DFT code. The step from the perfect cell's highest filled level to the valence-band top is 0.38 eV, by two HSE06 runs in our DFT code on r²SCAN's structures: the perfect supercell at its one k-point, and the crystal's own cell on a k-mesh. Having only one k-point shifts that level, usually downwards through the exact exchange, and counting the step from it cancels that error.", "With r²SCAN, VASP also relaxed the states that are stable or nearly so in a larger supercell, of 128 atoms whose images lie 12.8 Å apart, and corrected them likewise. That changed their energies by 0.00 eV at +1, +0.14 eV at 0, +0.35 eV at −1, +0.34 eV at −2 and +0.38 eV at −3. HSE06 wasn't run in that cell, and its energies at those charges are given the same changes. A still larger cell might move a level by up to as much again, either way.", "The level (−1/−2) lies 1.32 eV above the valence-band top and 0.64 eV below the conduction-band bottom.", "At a charge of +1, its 4 nearest B (at first 1.96 Å away) move about 0.2 Å outwards. At a charge of −1, one B atom nearby moves 2.4 Å, into the empty site, and then has 3 B at 1.74 to 1.77 Å. At a charge of −2, with one unpaired electron and 37% of the atoms' spin on one P, one B atom nearby moves 2.3 Å, into the empty site, and then has 3 B at 1.75 Å.", "The defect's own relaxation in HSE06 gained 0.00 eV at +1, 0.00 eV at 0, 0.01 eV at −1, 0.01 eV at −2 and 0.01 eV at −3.", "At a charge of −1 and −2 it has in effect become B on P's site beside a vacancy of B. No barrier to that change was calculated, so a plain vacancy may persist, with other levels. Only the nearest neighbours are listed, so longer bonds may be left out.", "Separate calculations, on this crystal or similar ones, suggest that, at a charge of 0, the vacancy may have a lower structure than this search found, in which an atom of another element has left its own site for the empty one. So the values that this is estimated to change most aren't given, and others may be off by some tenths of an eV. The other values and notes are for the structures that were found, which may persist behind a barrier that wasn't calculated."]}, "run_times": {"this_property": ["Our DFT code, r²SCAN single point (2 atoms, 7×7×7 k-mesh): 2 s on 4 vCPUs (AMD EPYC).", "Our DFT code, HSE06 single point with band energies (2 atoms, 9×9×9 k-mesh, bands at 3 k-points): 10 s on 16 vCPUs (AMD EPYC).", "Our DFT code, r²SCAN single point with band energies (2 atoms, 9×9×9 k-mesh, bands at 4 k-points): 2 s on 4 vCPUs (AMD EPYC).", "Our DFT code, r²SCAN DFPT Γ-point phonons, permittivity and Born charges with their ground state (2 atoms, 7×7×7 k-mesh, 7×7×7 k-mesh for the density and further k-points of its own for the field's response): 4 s on 4 vCPUs (AMD EPYC).", "pydefect, finite-size charge corrections, 32 runs: 2 to 3 s each on 4 vCPUs (AMD EPYC), summing to 67 s.", "Our DFT code, HSE06 single point of the perfect supercell for the step to the valence-band top (54 atoms, 1 k-point): 50 s on 16 vCPUs (Intel Xeon).", "Our DFT code, HSE06 single point with band edges for the step to the valence-band top (2 atoms, 1,100 k-points): 40 s on 16 vCPUs (Intel Xeon).", "Its runs, timed or not, include those on the perfect crystal, and the semilocal search for the defect's structures."]}}